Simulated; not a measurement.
{"material": "amorphous SiO₂/largely crystalline HfO₂ with an oxide layer of 75% La and 25% Al", "family": "dipole layers between amorphous silica and largely crystalline hafnia", "design": {"dopant": "La", "codopant": "Al", "share": 25}, "added_cations_1e14_per_cm2": {"Al": 1.81, "La": 5.44}, "method": "Learned potentials made this structure. NEP89 quenched the two films, and PET-MAD relaxed them, and then, with every mass set to 25 u, melted the middle of the stack at 5000 K, held it at 3200 K for 4.5 ps, cooled it to 1400 K in 9 ps and then to 100 K, and relaxed it. r²SCAN at 500 eV (PAW, Γ point, dipole correction) then relaxed it for up to 12 steps, towards 0.12 eV/Å. Atoms tagged 0 stayed where the potentials put them, and those tagged 2 moved as one body. The undoped stacks' and crystalline oxides' values were calculated beforehand in the DFT code, with the same PAW files. A threshold shift is the vacuum step of a blank, which is the same stack with a layer of HfO₂, less this stack's.", "check_against_measurements": "This method missed its check: for six elements, differences between mean shifts were 0.32 V off, where 0.25 was allowed and predicting no change gives 0.44. That supports a large change's direction, and not its size. The other quantities are unchecked. Measured with Al alone, in other stacks: +40 mV for each 10¹⁴/cm² (Suarez-Segovia et al., IEEE Electron Device Letters), and +0.12 V for 0.56 nm of its oxide (Zheng et al., IEEE Transactions on Electron Devices, 2022).", "limits": "There is no silicon channel, gate metal or fixed charge, and the layer was put at the interface by hand. The potentials have no explicit long-range electrostatics. PET-MAD's energies favour large dipoles more than r²SCAN's do, so it probably exaggerates differences between layers. The slab's free faces can set its gap. The melt's height is fixed by an assumed volume for each oxide, which the added thickness mostly repeats.", "note": "This is one small glass. Its step scatters from glass to glass by 0.6 to 1.2 V, depending on the layer, so only the mean of many is a prediction. A state's shares are as the DFT code divides it among the atoms, and another division would give other shares.", "zero_of_the_shifts": "The blank only adds HfO₂ to HfO₂, which should shift nothing, yet its vacuum step lies 0.26 ± 0.05 V from that of the stack with no layer, for an unknown cause. So the zero of these shifts is unsure by about that much, and those from the blank were mostly more negative than the measured ones.", "threshold_shift_of_all_cells_V": {"mean": -0.486, "standard_error": 0.073, "cells": 128, "mean_from_the_stack_with_no_layer": -0.221}, "r2SCAN": {"vacuum_step_hafnia_less_silica_eV": -2.547, "slab_gap_eV": 3.185, "highest_filled_state_shares": {"O": 0.95, "Si": 0.03, "Hf": 0.0, "La": 0.02, "Al": 0.0}, "lowest_empty_state_shares": {"O": 0.44, "Si": 0.0, "Hf": 0.56, "La": 0.0, "Al": 0.0}, "threshold_shift_V": 0.872, "largest_force_left_eV_per_angstrom": 0.075, "dopants": {"Al": {"effective_coordination_number": 4.21, "oxygen_bond_angstrom": 1.82, "share_of_its_oxygens_on_Si": 0.33, "share_of_its_oxygens_on_Hf": 0.67}, "La": {"effective_coordination_number": 5.17, "oxygen_bond_angstrom": 2.419, "share_of_its_oxygens_on_Si": 0.53, "share_of_its_oxygens_on_Hf": 0.6}}, "Si_O_Si_bridges": 39, "oxygens_on_one_Si": 18, "O_O_bonds": 0}, "structure_from_the_learned_potentials": {"cell_angstrom": [10.5, 10.5, 29.0], "elements": "O O O Si O O O Si Si Si O O O O Si O O O O O O O O O O Si Si O O O Si Si O Si O O Si O O O Si Si Si O Si O O Si O O O O O O O O Si O Si O O Si Si O Si O Si Si O Si O O O Hf O O Hf O O Hf O O O Hf O O Hf Hf Hf O O Hf Hf O O O Hf Hf O O O O O O O Hf O Hf Hf Hf O O O O O O O Hf O O Hf O O Hf O Hf O O O Hf Hf O Hf O O O O O O O O Hf Hf O O La Al Al O O O La O O O La La O O O La La O O", "tags": "10011101101011011000001010011010111000100000101001110010001011000011011122122111111212222111221121222212211112121222111122112111111121211222212111111111111111111111", "positions_angstrom": [[6.656, 3.079, 14.052], [8.244, 7.063, 5.057], [1.873, 1.411, 6.876], [1.199, 1.296, 11.65], [0.312, 0.026, 12.07], [2.298, 6.355, 10.086], [1.326, 9.439, 7.145], [7.672, 6.666, 10.736], [9.769, 2.585, 9.547], [7.905, 9.722, 8.352], [4.617, 9.572, 10.347], [9.821, 8.393, 6.335], [7.049, 9.934, 9.653], [2.736, 0.721, 11.401], [4.308, 3.884, 6.265], [0.61, 2.234, 10.462], [5.677, 3.165, 10.099], [9.495, 9.501, 8.682], [7.973, 9.884, 5.141], [5.726, 4.216, 5.542], [7.394, 2.097, 5.409], [3.8, 10.243, 7.37], [2.992, 1.175, 14.788], [7.485, 3.846, 7.458], [7.455, 5.865, 9.339], [7.238, 3.66, 5.845], [0.405, 1.994, 6.625], [1.585, 2.358, 12.874], [6.449, 7.754, 10.956], [1.698, 5.361, 7.612], [3.299, 7.481, 13.05], [2.68, 9.256, 7.993], [3.25, 4.014, 10.35], [3.119, 9.767, 10.839], [8.534, 1.946, 10.334], [7.784, 0.582, 7.471], [1.443, 4.853, 6.081], [3.001, 4.612, 5.571], [3.527, 5.979, 12.332], [8.394, 4.509, 5.067], [8.338, 4.94, 8.316], [3.43, 1.327, 7.266], [1.965, 6.646, 8.551], [0.536, 7.417, 8.608], [6.136, 9.33, 10.808], [4.382, 4.26, 7.869], [9.41, 4.182, 9.309], [0.031, 8.687, 7.738], [7.431, 8.528, 7.314], [2.212, 9.566, 9.522], [1.987, 7.551, 14.018], [9.643, 2.72, 13.753], [0.649, 3.451, 5.988], [0.347, 5.81, 5.278], [6.368, 10.224, 12.132], [4.195, 2.248, 6.178], [9.213, 5.822, 5.593], [9.158, 5.789, 7.22], [4.328, 3.362, 9.276], [9.852, 1.128, 5.745], [1.224, 4.911, 12.018], [2.944, 2.45, 13.838], [8.248, 0.815, 5.917], [3.086, 7.684, 7.932], [8.273, 8.459, 5.898], [10.147, 2.132, 8.021], [8.17, 6.28, 13.47], [2.569, 5.203, 11.193], [3.798, 1.894, 8.738], [9.387, 1.574, 14.879], [9.102, 7.363, 10.848], [2.782, 8.578, 11.91], [9.235, 0.987, 21.668], [5.311, 9.824, 22.368], [0.808, 4.538, 18.435], [4.037, 2.681, 23.566], [5.51, 6.144, 22.056], [3.604, 0.918, 17.604], [9.614, 7.849, 21.236], [2.115, 4.034, 19.888], [1.008, 9.631, 19.998], [2.026, 6.157, 20.485], [9.144, 10.427, 18.749], [2.931, 7.706, 23.312], [8.281, 2.485, 19.182], [1.143, 4.357, 21.873], [5.404, 2.611, 22.026], [7.865, 0.944, 23.204], [0.473, 6.353, 21.856], [0.236, 0.991, 15.541], [3.197, 9.104, 16.219], [4.796, 9.773, 17.171], [2.691, 4.36, 23.175], [3.492, 9.661, 23.761], [8.984, 3.93, 21.334], [7.369, 6.592, 21.053], [0.072, 2.555, 22.132], [2.506, 0.406, 19.373], [6.11, 8.092, 22.857], [6.959, 5.932, 23.553], [3.897, 4.264, 21.53], [6.425, 4.33, 21.649], [8.138, 0.612, 14.444], [8.825, 9.465, 23.166], [1.236, 8.302, 22.403], [2.035, 4.546, 16.755], [7.618, 5.468, 18.412], [7.457, 0.573, 19.496], [7.51, 4.143, 19.841], [8.086, 7.566, 22.727], [5.35, 3.245, 16.438], [9.233, 2.614, 23.685], [3.2, 2.258, 19.712], [1.56, 2.69, 23.738], [1.661, 6.115, 23.617], [1.215, 0.698, 22.197], [5.184, 6.578, 19.74], [7.047, 7.503, 19.144], [1.258, 0.128, 17.727], [6.151, 0.876, 18.043], [10.322, 9.794, 21.604], [3.964, 7.734, 21.654], [3.857, 9.419, 19.293], [4.592, 2.645, 18.232], [6.248, 0.001, 23.943], [0.489, 4.173, 13.752], [6.843, 9.249, 20.252], [0.763, 2.408, 20.163], [1.878, 7.707, 18.308], [3.363, 7.426, 19.619], [6.673, 1.923, 15.601], [1.894, 2.567, 16.939], [7.997, 4.258, 23.051], [3.02, 6.154, 16.09], [6.528, 0.883, 21.639], [3.478, 4.4, 18.361], [7.243, 6.022, 14.784], [6.758, 2.696, 23.534], [9.389, 5.99, 23.063], [3.914, 0.885, 21.69], [4.116, 5.972, 23.575], [0.193, 8.83, 18.139], [2.79, 1.08, 23.336], [5.824, 2.913, 19.813], [8.584, 2.343, 16.179], [10.228, 2.163, 17.947], [2.028, 0.923, 16.235], [2.16, 7.699, 15.867], [4.713, 7.706, 13.753], [2.442, 3.858, 14.637], [6.083, 8.284, 17.549], [9.129, 6.167, 16.51], [8.466, 7.9, 13.476], [0.377, 7.942, 16.28], [9.661, 5.704, 13.648], [6.577, 9.08, 14.13], [0.046, 8.285, 12.281], [0.254, 4.715, 15.77], [5.672, 0.144, 15.555], [7.449, 5.711, 12.1], [5.032, 4.811, 14.402], [6.82, 2.206, 11.737], [4.284, 2.938, 13.129], [8.987, 7.717, 18.303]]}, "structure_after_r2SCAN": {"cell_angstrom": [10.5, 10.5, 29.0], "elements": "O O O Si O O O Si Si Si O O O O Si O O O O O O O O O O Si Si O O O Si Si O Si O O Si O O O Si Si Si O Si O O Si O O O O O O O O Si O Si O O Si Si O Si O Si Si O Si O O O Hf O O Hf O O Hf O O O Hf O O Hf Hf Hf O O Hf Hf O O O Hf Hf O O O O O O O Hf O Hf Hf Hf O O O O O O O Hf O O Hf O O Hf O Hf O O O Hf Hf O Hf O O O O O O O O Hf Hf O O La Al Al O O O La O O O La La O O O La La O O", "tags": "10011101101011011000001010011010111000100000101001110010001011000011011122122111111212222111221121222212211112121222111122112111111121211222212111111111111111111111", "positions_angstrom": [[6.663, 2.978, 13.981], [8.244, 7.063, 5.057], [1.873, 1.411, 6.876], [1.225, 1.263, 11.559], [0.353, -0.031, 11.919], [2.259, 6.362, 10.097], [1.326, 9.439, 7.145], [7.592, 6.639, 10.645], [9.785, 2.598, 9.532], [7.905, 9.722, 8.352], [4.653, 9.643, 10.208], [9.821, 8.393, 6.335], [7.117, 9.916, 9.697], [2.784, 0.732, 11.352], [4.308, 3.884, 6.265], [0.645, 2.253, 10.417], [5.695, 3.176, 10.072], [9.495, 9.501, 8.682], [7.973, 9.884, 5.141], [5.726, 4.216, 5.542], [7.394, 2.097, 5.409], [3.8, 10.243, 7.37], [3.012, 1.095, 14.684], [7.485, 3.846, 7.458], [7.36, 5.829, 9.267], [7.238, 3.66, 5.845], [0.405, 1.994, 6.625], [1.579, 2.286, 12.826], [6.352, 7.7, 10.892], [1.698, 5.361, 7.612], [3.353, 7.436, 12.976], [2.68, 9.256, 7.993], [3.25, 4.001, 10.308], [3.175, 9.783, 10.788], [8.572, 1.928, 10.318], [7.784, 0.582, 7.471], [1.443, 4.853, 6.081], [3.001, 4.612, 5.571], [3.568, 5.934, 12.265], [8.394, 4.509, 5.067], [8.338, 4.94, 8.316], [3.43, 1.327, 7.266], [1.965, 6.646, 8.551], [0.536, 7.417, 8.608], [6.116, 9.291, 10.767], [4.382, 4.26, 7.869], [9.407, 4.197, 9.32], [0.031, 8.687, 7.738], [7.431, 8.528, 7.314], [2.202, 9.555, 9.525], [1.986, 7.497, 13.859], [9.604, 2.597, 13.594], [0.649, 3.451, 5.988], [0.347, 5.81, 5.278], [6.328, 10.118, 12.131], [4.195, 2.248, 6.178], [9.213, 5.822, 5.593], [9.158, 5.789, 7.22], [4.342, 3.355, 9.258], [9.852, 1.128, 5.745], [1.242, 4.87, 11.987], [2.969, 2.379, 13.746], [8.248, 0.815, 5.917], [3.086, 7.684, 7.932], [8.273, 8.459, 5.898], [10.147, 2.132, 8.021], [8.22, 6.23, 13.347], [2.576, 5.174, 11.158], [3.798, 1.894, 8.738], [9.361, 1.496, 14.758], [9.011, 7.352, 10.677], [2.939, 8.569, 11.846], [9.178, 0.865, 21.49], [5.255, 9.701, 22.191], [0.771, 4.444, 18.296], [3.981, 2.559, 23.389], [5.454, 6.022, 21.878], [3.59, 0.763, 17.494], [9.564, 7.729, 21.053], [2.083, 3.922, 19.737], [0.909, 9.562, 19.817], [2.015, 6.037, 20.364], [9.091, 10.345, 18.511], [2.874, 7.584, 23.135], [8.248, 2.389, 19.023], [1.086, 4.235, 21.696], [5.348, 2.489, 21.848], [7.808, 0.822, 23.026], [0.417, 6.231, 21.678], [0.238, 0.968, 15.42], [3.108, 9.035, 16.093], [4.751, 9.652, 16.989], [2.634, 4.238, 22.998], [3.435, 9.539, 23.584], [8.933, 3.813, 21.164], [7.338, 6.46, 20.879], [0.016, 2.433, 21.955], [2.465, 0.286, 19.234], [6.054, 7.97, 22.68], [6.903, 5.809, 23.376], [3.84, 4.142, 21.353], [6.369, 4.207, 21.471], [8.137, 0.481, 14.396], [8.768, 9.343, 22.989], [1.18, 8.179, 22.226], [2.048, 4.457, 16.623], [7.605, 5.351, 18.24], [7.433, 0.48, 19.288], [7.451, 4.035, 19.671], [8.029, 7.443, 22.55], [5.301, 3.141, 16.291], [9.177, 2.492, 23.508], [3.161, 2.147, 19.558], [1.503, 2.568, 23.56], [1.605, 5.993, 23.439], [1.158, 0.576, 22.02], [5.172, 6.43, 19.616], [7.025, 7.382, 18.972], [1.226, 0.035, 17.574], [6.14, 0.795, 17.823], [10.266, 9.672, 21.427], [3.908, 7.612, 21.477], [3.804, 9.286, 19.182], [4.516, 2.535, 18.062], [6.192, -0.121, 23.766], [0.479, 4.031, 13.658], [6.854, 9.14, 20.061], [0.733, 2.287, 20.01], [1.788, 7.596, 18.228], [3.339, 7.288, 19.44], [6.642, 1.791, 15.51], [1.987, 2.467, 16.865], [7.94, 4.135, 22.874], [2.969, 6.095, 15.965], [6.471, 0.76, 21.462], [3.455, 4.337, 18.239], [7.254, 6.074, 14.659], [6.702, 2.574, 23.356], [9.333, 5.868, 22.886], [3.858, 0.762, 21.512], [4.059, 5.85, 23.397], [0.142, 8.736, 17.953], [2.734, 0.958, 23.159], [5.771, 2.794, 19.633], [8.56, 2.285, 16.044], [10.226, 2.092, 17.782], [2.034, 0.824, 16.112], [2.117, 7.623, 15.677], [4.739, 7.602, 13.747], [2.476, 3.776, 14.558], [5.98, 8.136, 17.416], [9.13, 6.006, 16.361], [8.614, 7.822, 13.309], [0.351, 7.822, 16.127], [9.623, 5.517, 13.602], [6.676, 8.913, 14.074], [0.116, 8.221, 11.953], [0.235, 4.491, 15.68], [5.643, 0.001, 15.392], [7.443, 5.68, 12.009], [5.065, 4.744, 14.272], [6.816, 2.109, 11.666], [4.287, 2.878, 13.013], [8.919, 7.638, 18.096]]}, "run_times": ["melt and quench of 2 cells with the learned potential PET-MAD, 64 runs (164 atoms): 2,437 to 4,564 s each on 4 vCPUs (AMD EPYC, Intel Xeon).", "r²SCAN relaxation, 128 runs (164 atoms): 139 to 1,220 s each on 16 vCPUs (AMD EPYC, Intel Xeon).", "HSE06 single point, 4 runs (164 atoms): 522 to 1,167 s each on 16 vCPUs (AMD EPYC, Intel Xeon)."]}